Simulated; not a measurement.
{"material": "amorphous SiO₂/largely crystalline HfO₂ with an oxide layer of 50% Nb and 50% Tb", "family": "dipole layers between amorphous silica and largely crystalline hafnia", "design": {"dopant": "Nb", "codopant": "Tb", "share": 50}, "added_cations_1e14_per_cm2": {"Nb": 3.63, "Tb": 3.63}, "method": "Learned potentials made this structure. NEP89 quenched the two films, and PET-MAD relaxed them, and then, with every mass set to 25 u, melted the middle of the stack at 5000 K, held it at 3200 K for 4.5 ps, cooled it to 1400 K in 9 ps and then to 100 K, and relaxed it. r²SCAN in our DFT code at 500 eV (PAW, Γ point, dipole correction) then relaxed it for up to 12 steps, towards 0.12 eV/Å. Atoms tagged 0 stayed where the potentials put them, and those tagged 2 moved as one body. The undoped stacks' and crystalline oxides' values were calculated beforehand in our DFT code, with the same PAW files. A threshold shift is the vacuum step of a blank, which is the same stack with a layer of HfO₂, less this stack's. The learned potential is poor for open 4f shells, so it melted Y in place of Tb, and only the DFT relaxation tells the two apart. There Tb is trivalent, with its 4f electrons held in the core, so their levels are left out of the gap.", "check_against_measurements": "This method missed its check: for six elements, differences between mean shifts were 0.32 V off, where 0.25 was allowed and predicting no change gives 0.44. That supports a large change's direction, and not its size. The other quantities are unchecked. No measured shift was compared for Nb. No measured shift was compared for Tb.", "limits": "There is no silicon channel, gate metal or fixed charge, and the layer was put at the interface by hand. The potentials have no explicit long-range electrostatics. PET-MAD's energies favour large dipoles more than r²SCAN's do, so it probably exaggerates differences between layers. The slab's free faces can set its gap. The melt's height is fixed by an assumed volume for each oxide, which the added thickness mostly repeats.", "note": "This is one small glass. Its step scatters from glass to glass by 0.6 to 1.2 V, depending on the layer, so only the mean of many is a prediction. A state's shares are as our DFT code divides it among the atoms, and another division would give other shares.", "caution": "Some of these results are doubtful; see the notes after them.", "zero_of_the_shifts": "The blank only adds HfO₂ to HfO₂, which should shift nothing, yet its vacuum step lies 0.26 ± 0.05 V from that of the stack with no layer, for an unknown cause. So the zero of these shifts is unsure by about that much, and those from the blank were mostly more negative than the measured ones. This layer's mean shift is negative from the blank and positive from the stack with no layer, so the calculation doesn't show which way it moves a threshold.", "threshold_shift_of_all_cells_V": {"mean": -0.138, "standard_error": 0.072, "cells": 128, "mean_from_the_stack_with_no_layer": 0.127}, "r2SCAN": {"vacuum_step_hafnia_less_silica_eV": -2.501, "slab_gap_eV": 2.816, "highest_filled_state_shares": {"Si": 0.03, "O": 0.95, "Hf": 0.0, "Tb": 0.02, "Nb": 0.0}, "lowest_empty_state_shares": {"Si": 0.01, "O": 0.32, "Hf": 0.06, "Tb": 0.0, "Nb": 0.61}, "threshold_shift_V": 1.128, "largest_force_left_eV_per_angstrom": 0.064, "dopants": {"Nb": {"effective_coordination_number": 4.5, "oxygen_bond_angstrom": 1.915, "share_of_its_oxygens_on_Si": 0.29, "share_of_its_oxygens_on_Hf": 0.62}, "Tb": {"effective_coordination_number": 5.64, "oxygen_bond_angstrom": 2.286, "share_of_its_oxygens_on_Si": 0.45, "share_of_its_oxygens_on_Hf": 0.4}}, "Si_O_Si_bridges": 41, "oxygens_on_one_Si": 14, "O_O_bonds": 0}, "structure_from_the_learned_potentials": {"cell_angstrom": [10.5, 10.5, 29.0], "elements": "Si Si Si O Si O Si O O O O Si Si Si Si O O Si O Si Si O O Si O Si O O Si O O Si O Si O Si Si O Si Si Si O O O O O O O O Si O O O O Si O O O O O O O O O O O O O O O O O O Hf Hf O O O O O O O O O Hf O O O O O O O O Hf O O O Hf O Hf O O Hf O Hf Hf Hf O O O Hf O O Hf Hf O O Hf O O Hf Hf O O O Hf Hf O O Hf Hf O Hf O O O O Hf Hf O O Hf O O O Tb O O O O Nb O O Tb O O O O O Tb O O Tb Nb O Nb O Nb", "tags": "101111000111011101011101101001101000010001110000010101001001000001010111211112112111222122212111221211221122222222112222112121111211212112121221111111111111111111111111", "positions_angstrom": [[3.408, 8.025, 12.497], [4.583, 10.281, 6.05], [8.902, 7.051, 12.105], [0.864, 0.544, 11.159], [5.046, 9.374, 14.684], [6.459, 2.106, 10.638], [7.96, 3.932, 8.436], [3.571, 0.845, 5.292], [2.392, 4.998, 7.554], [2.288, 7.601, 13.619], [8.988, 10.027, 11.794], [8.124, 4.129, 11.738], [2.43, 1.911, 5.809], [4.045, 1.871, 12.868], [5.147, 2.979, 10.357], [3.082, 0.635, 9.808], [4.439, 0.126, 7.653], [4.543, 6.107, 10.399], [9.932, 1.533, 7.308], [9.237, 2.791, 14.13], [10.0, 10.368, 10.613], [4.184, 6.75, 11.846], [4.771, 2.489, 8.831], [2.416, 0.09, 11.185], [5.727, 6.898, 9.584], [3.667, 1.329, 8.454], [3.17, 6.282, 9.592], [2.744, 3.464, 5.381], [8.448, 7.494, 6.607], [3.592, 5.506, 15.268], [2.98, 0.69, 12.591], [3.612, 7.319, 6.337], [4.629, 8.815, 13.243], [7.721, 10.218, 5.868], [0.664, 5.128, 5.688], [2.115, 6.365, 8.386], [6.062, 6.389, 8.076], [3.724, 2.868, 14.129], [2.249, 4.91, 5.929], [8.604, 1.15, 8.162], [9.87, 1.815, 5.704], [5.116, 4.606, 10.376], [8.928, 5.443, 12.228], [8.218, 4.068, 10.084], [9.361, 3.34, 5.367], [0.924, 1.578, 5.24], [7.606, 2.42, 7.977], [9.434, 7.773, 7.885], [8.337, 8.736, 5.566], [10.107, 7.699, 9.32], [4.711, 6.505, 7.215], [7.562, 7.705, 12.702], [7.852, 10.403, 7.481], [9.136, 7.325, 10.542], [9.651, 4.77, 6.111], [9.295, 4.494, 7.683], [0.725, 6.554, 9.162], [6.132, 10.405, 5.523], [3.072, 6.178, 5.281], [0.223, 2.718, 14.64], [4.128, 8.732, 5.751], [7.008, 7.414, 7.301], [8.808, 6.131, 5.776], [6.715, 4.896, 8.065], [2.352, 7.602, 7.347], [0.105, 9.192, 9.658], [8.712, 0.802, 5.125], [2.713, 8.982, 11.369], [2.51, 1.845, 7.436], [9.081, 0.893, 9.683], [6.768, 3.94, 12.594], [4.309, 0.313, 17.903], [8.688, 1.698, 23.802], [8.101, 5.277, 16.435], [5.885, 1.705, 18.312], [7.145, 6.387, 17.983], [1.066, 6.594, 16.571], [8.658, 3.449, 21.847], [1.572, 3.716, 17.929], [7.109, 3.426, 18.162], [1.003, 8.684, 23.875], [4.122, 0.156, 15.069], [9.713, 7.169, 18.4], [9.828, 5.2, 20.191], [4.812, 5.187, 22.331], [8.691, 8.691, 23.811], [8.655, 10.438, 21.855], [1.536, 9.172, 15.97], [5.932, 3.44, 22.035], [3.442, 1.691, 23.814], [8.66, 6.949, 21.846], [7.186, 0.037, 17.966], [0.688, 6.943, 22.046], [0.601, 5.502, 18.482], [2.083, 1.694, 19.823], [2.054, 5.21, 19.922], [3.443, 8.682, 23.802], [7.402, 6.94, 23.428], [6.34, 1.699, 16.261], [10.068, 5.195, 22.333], [4.472, 3.34, 18.255], [9.242, 6.616, 15.506], [7.396, 3.444, 23.428], [3.408, 6.92, 21.854], [8.255, 6.794, 19.692], [3.376, 0.067, 19.734], [10.068, 8.69, 22.344], [3.402, 10.444, 21.857], [3.403, 3.431, 21.848], [3.441, 5.178, 23.808], [10.068, 1.692, 22.34], [1.001, 1.693, 23.87], [0.998, 5.192, 23.866], [7.399, 10.442, 23.436], [0.52, 8.575, 17.667], [9.046, 2.884, 12.447], [0.68, 3.442, 22.049], [2.152, 10.438, 23.445], [6.252, 8.688, 23.859], [0.681, 10.44, 22.062], [8.479, 3.472, 19.696], [5.817, 4.92, 18.612], [6.247, 5.191, 23.857], [6.636, 6.817, 15.256], [8.688, 5.199, 23.798], [8.056, 8.051, 14.595], [3.04, 3.444, 19.665], [9.973, 9.991, 18.675], [1.966, 10.021, 18.31], [2.151, 6.934, 23.438], [3.359, 6.872, 19.75], [9.393, 4.468, 17.826], [4.811, 1.692, 22.337], [7.197, 5.057, 20.153], [6.249, 1.697, 23.86], [9.774, 1.843, 20.064], [1.671, 7.481, 18.928], [4.819, 8.686, 22.335], [8.334, 0.014, 19.687], [5.927, 10.441, 22.051], [6.638, 9.613, 14.841], [2.152, 3.438, 23.436], [5.934, 6.936, 22.037], [4.201, 8.693, 20.156], [4.63, 1.609, 20.174], [6.062, 3.165, 14.553], [7.232, 1.725, 19.912], [9.001, 9.407, 15.889], [8.258, 1.447, 14.337], [9.221, 1.569, 16.964], [0.807, 6.878, 14.64], [9.965, 7.6, 13.298], [2.058, 1.499, 16.41], [0.571, 1.552, 18.217], [4.545, 5.161, 20.218], [8.298, 3.892, 14.958], [4.0, 2.684, 11.472], [5.96, 4.747, 16.351], [4.36, 6.396, 17.961], [2.049, 3.589, 15.358], [5.562, 1.372, 13.21], [4.475, 8.338, 15.849], [7.488, 1.06, 12.123], [7.98, 0.529, 16.185], [1.0, 5.218, 14.169], [2.905, 10.409, 16.48], [7.77, 8.656, 20.05], [4.866, 6.432, 16.082]]}, "structure_after_r2SCAN": {"cell_angstrom": [10.5, 10.5, 29.0], "elements": "Si Si Si O Si O Si O O O O Si Si Si Si O O Si O Si Si O O Si O Si O O Si O O Si O Si O Si Si O Si Si Si O O O O O O O O Si O O O O Si O O O O O O O O O O O O O O O O O O Hf Hf O O O O O O O O O Hf O O O O O O O O Hf O O O Hf O Hf O O Hf O Hf Hf Hf O O O Hf O O Hf Hf O O Hf O O Hf Hf O O O Hf Hf O O Hf Hf O Hf O O O O Hf Hf O O Hf O O O Tb O O O O Nb O O Tb O O O O O Tb O O Tb Nb O Nb O Nb", "tags": "101111000111011101011101101001101000010001110000010101001001000001010111211112112111222122212111221211221122222222112222112121111211212112121221111111111111111111111111", "positions_angstrom": [[3.48, 8.037, 12.406], [4.583, 10.281, 6.05], [8.955, 6.988, 12.026], [0.867, 0.521, 11.153], [5.156, 9.388, 14.522], [6.506, 2.148, 10.588], [7.96, 3.932, 8.436], [3.571, 0.845, 5.292], [2.392, 4.998, 7.554], [2.386, 7.631, 13.545], [9.024, 9.948, 11.784], [8.174, 4.108, 11.687], [2.43, 1.911, 5.809], [4.073, 1.826, 12.812], [5.171, 2.987, 10.333], [3.08, 0.639, 9.796], [4.439, 0.126, 7.653], [4.557, 6.101, 10.371], [9.932, 1.533, 7.308], [9.293, 2.769, 14.032], [10.019, 10.324, 10.6], [4.225, 6.721, 11.829], [4.771, 2.489, 8.831], [2.416, 0.068, 11.148], [5.737, 6.907, 9.579], [3.667, 1.329, 8.454], [3.175, 6.29, 9.59], [2.744, 3.464, 5.381], [8.448, 7.494, 6.607], [3.732, 5.504, 15.067], [2.992, 0.662, 12.552], [3.612, 7.319, 6.337], [4.727, 8.86, 13.076], [7.721, 10.218, 5.868], [0.664, 5.128, 5.688], [2.115, 6.365, 8.386], [6.062, 6.389, 8.076], [3.772, 2.817, 14.082], [2.249, 4.91, 5.929], [8.604, 1.15, 8.162], [9.87, 1.815, 5.704], [5.129, 4.606, 10.364], [9.023, 5.39, 12.189], [8.256, 4.072, 10.056], [9.361, 3.34, 5.367], [0.924, 1.578, 5.24], [7.606, 2.42, 7.977], [9.434, 7.773, 7.885], [8.337, 8.736, 5.566], [10.12, 7.674, 9.296], [4.711, 6.505, 7.215], [7.61, 7.62, 12.633], [7.852, 10.403, 7.481], [9.106, 7.275, 10.467], [9.651, 4.77, 6.111], [9.295, 4.494, 7.683], [0.727, 6.524, 9.163], [6.132, 10.405, 5.523], [3.072, 6.178, 5.281], [0.275, 2.718, 14.556], [4.128, 8.732, 5.751], [7.008, 7.414, 7.301], [8.808, 6.131, 5.776], [6.715, 4.896, 8.065], [2.352, 7.602, 7.347], [0.139, 9.152, 9.661], [8.712, 0.802, 5.125], [2.75, 8.966, 11.285], [2.51, 1.845, 7.436], [9.07, 0.851, 9.691], [6.817, 3.959, 12.543], [4.353, 0.25, 17.714], [8.749, 1.625, 23.599], [8.186, 5.288, 16.267], [5.941, 1.635, 18.133], [7.19, 6.345, 17.838], [1.178, 6.443, 16.426], [8.719, 3.375, 21.645], [1.643, 3.634, 17.758], [7.149, 3.355, 17.984], [1.064, 8.611, 23.672], [4.213, 0.141, 14.944], [9.779, 7.096, 18.222], [9.898, 5.132, 20.009], [4.873, 5.113, 22.129], [8.752, 8.617, 23.608], [8.716, 10.364, 21.653], [1.602, 9.056, 15.803], [5.993, 3.366, 21.832], [3.503, 1.617, 23.611], [8.722, 6.875, 21.643], [7.205, -0.064, 17.799], [0.749, 6.869, 21.843], [0.674, 5.436, 18.304], [2.161, 1.622, 19.643], [2.124, 5.145, 19.736], [3.505, 8.608, 23.599], [7.463, 6.866, 23.225], [6.397, 1.634, 16.108], [10.129, 5.121, 22.13], [4.522, 3.273, 18.054], [9.379, 6.616, 15.382], [7.458, 3.37, 23.225], [3.47, 6.846, 21.651], [8.32, 6.717, 19.506], [3.438, -0.008, 19.533], [10.129, 8.616, 22.142], [3.464, 10.37, 21.654], [3.464, 3.357, 21.645], [3.503, 5.104, 23.605], [10.13, 1.618, 22.137], [1.062, 1.619, 23.667], [1.06, 5.119, 23.663], [7.46, 10.368, 23.233], [0.562, 8.508, 17.492], [9.082, 2.842, 12.362], [0.741, 3.368, 21.846], [2.214, 10.364, 23.242], [6.314, 8.614, 23.657], [0.742, 10.366, 21.859], [8.544, 3.396, 19.482], [5.882, 4.851, 18.43], [6.308, 5.117, 23.654], [6.799, 6.811, 15.184], [8.75, 5.125, 23.596], [8.182, 8.05, 14.473], [3.1, 3.377, 19.468], [10.044, 9.917, 18.515], [2.015, 9.95, 18.127], [2.212, 6.86, 23.236], [3.42, 6.805, 19.548], [9.447, 4.43, 17.658], [4.872, 1.618, 22.135], [7.263, 4.971, 19.969], [6.31, 1.623, 23.658], [9.841, 1.771, 19.893], [1.729, 7.423, 18.758], [4.881, 8.612, 22.132], [8.392, -0.058, 19.489], [5.988, 10.367, 21.848], [6.754, 9.614, 14.67], [2.213, 3.364, 23.234], [5.995, 6.863, 21.834], [4.266, 8.622, 19.966], [4.699, 1.528, 19.98], [6.081, 3.162, 14.457], [7.3, 1.658, 19.722], [9.115, 9.39, 15.802], [8.343, 1.414, 14.248], [9.209, 1.554, 16.914], [0.912, 6.842, 14.5], [10.051, 7.567, 13.169], [2.1, 1.412, 16.204], [0.645, 1.465, 18.034], [4.603, 5.089, 20.025], [8.367, 3.877, 14.844], [4.028, 2.669, 11.442], [6.041, 4.732, 16.199], [4.417, 6.351, 17.78], [2.104, 3.604, 15.273], [5.597, 1.33, 13.117], [4.602, 8.323, 15.665], [7.519, 1.007, 12.027], [8.041, 0.488, 16.051], [1.131, 5.206, 13.963], [2.953, 10.333, 16.294], [7.859, 8.584, 19.872], [4.978, 6.42, 15.92]]}, "notes_on_the_results": {"known_limit": "Where our DFT code holds a lanthanide's 4f shell in the core, it uses pslibrary's PAW files with an added f projector. That projector was set by agreement with VASP, so a repeat in VASP isn't wholly independent. "}, "run_times": ["melt and quench of 2 cells with the learned potential PET-MAD, 64 runs (168 atoms): 2,110 to 5,756 s each on 4 vCPUs (AMD EPYC, Intel Xeon).", "r²SCAN relaxation in our DFT code, 128 runs (168 atoms): 141 to 1,227 s each on 16 vCPUs (AMD EPYC, Intel Xeon).", "HSE06 single point in our DFT code, 4 runs (168 atoms): 643 to 1,823 s each on 16 vCPUs (AMD EPYC, Intel Xeon)."]}